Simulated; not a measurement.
{"series": "Loss of a proton from La(III) with 1 × sulfate, at a net charge of q", "what_changes": "the net charge q, by protons", "about": "These values are gathered from the members' own records, and the series may have further members that aren't given here. A pair of members is compared in the methods that have both. The methods disagree on it if two put it in opposite orders, each by more than any stated margin, and it's otherwise too close to tell if one is within that margin. Signs are counted likewise. A percentage is null where the mean size is within the margin. Agreement between methods doesn't show that they're right.", "quantities": [{"quantity": "pKa, with 12 outer waters", "methods_and_checks": ["Single points in def2-TZVPD and SMD water, with any CCSD(T) in a local approximation (DLPNO) and near its basis limit, on B3LYP-D4's structures and vibrations of the lowest forms that a learned potential proposed, at 25 °C. Any CCSD(T) has ωB97M-V's outer waters. All methods share their arrangements, which scatter by about 6 kJ/mol a solute, so small differences between members may be chance. Against 183 pKa values of complexes and oxoacids that were measured, or follow from measured constants, ωB97M-V's values with 12 outer waters were 1.6 powers of ten off on average (26% of their mean size), with a mean error of −0.3. The other methods' average misses were: PBE0-D3(BJ) 2.2, r²SCAN-D4 2.6, CCSD(T) 2.1 (on 81). Between like-charged cases that differ only in the ion or the ligand, the 1548 changes were off by 55% of their measured mean size, and 90% of the 1221 of a power of ten or more had the right sign. Within one oxidation state, the 563 changes were off by 80% of their measured mean size, and 85% of the 362 of a power of ten or more had the right sign. The check of ωB97M-V, whose marks were 2 powers of ten, 50% and 85%, was missed. "], "members": [{"member": "q = +2", "note": "[La(HSO₄)(H₂O)₇]²⁺ + H₂O ⇌ [La(SO₄)(H₂O)₈]⁺ + H⁺.", "ωB97M-V": -2.8, "PBE0-D3(BJ)": -1.0, "r²SCAN-D4": -3.1}, {"member": "q = +1", "note": "[La(SO₄)(H₂O)₈]⁺ ⇌ [La(SO₄)(OH)(H₂O)₆] + H₂O + H⁺.", "ωB97M-V": 8.8, "PBE0-D3(BJ)": 5.4, "r²SCAN-D4": 6.1}], "agreement": {"margin": 0.5, "all methods": {"on_each_member's_sign": {"agree": 2, "disagree": 0}, "on_each_pair's_order": {"agree": 1, "disagree": 0}}, "PBE0-D3(BJ) against ωB97M-V": {"on_each_member's_sign": {"agree": 2, "disagree": 0}, "on_each_pair's_order": {"agree": 1, "disagree": 0}, "mean_difference": -0.8, "mean_absolute_difference_as_percent_of_the_mean_size": 44.8, "mean_absolute_difference_in_changes_between_members_as_percent_of_their_mean_size": 44.8}, "r²SCAN-D4 against ωB97M-V": {"on_each_member's_sign": {"agree": 2, "disagree": 0}, "on_each_pair's_order": {"agree": 1, "disagree": 0}, "mean_difference": -1.5, "mean_absolute_difference_as_percent_of_the_mean_size": 25.9, "mean_absolute_difference_in_changes_between_members_as_percent_of_their_mean_size": 20.7}}}, {"quantity": "pKa, with no outer waters", "methods_and_checks": ["Single points in def2-TZVPD and SMD water, with any CCSD(T) in a local approximation (DLPNO) and near its basis limit, on B3LYP-D4's structures and vibrations of the lowest forms that a learned potential proposed, at 25 °C. Each species' form was chosen by ωB97M-V, allowing for outer waters, and so needn't be its lowest without them, or in another method. Against 184 pKa values of complexes and oxoacids that were measured, or follow from measured constants, ωB97M-V's values with no outer waters were 3.7 powers of ten off on average (61% of their mean size), with a mean error of −1.6. The other methods' average misses were: PBE0-D3(BJ) 3.7, r²SCAN-D4 3.6, LC-ωPBE-D3(BJ) 3.8, CCSD(T) 4.3 (on 98). Between like-charged cases that differ only in the ion or the ligand, the 1583 changes were off by 91% of their measured mean size, and 87% of the 1256 of a power of ten or more had the right sign. Within one oxidation state, the 564 changes were off by 118% of their measured mean size, and 85% of the 363 of a power of ten or more had the right sign. The check of ωB97M-V, whose marks were 2 powers of ten, 50% and 85%, was missed. "], "members": [{"member": "q = +2", "note": "[La(HSO₄)(H₂O)₇]²⁺ + H₂O ⇌ [La(SO₄)(H₂O)₈]⁺ + H⁺.", "ωB97M-V": -1.7, "PBE0-D3(BJ)": 1.2, "r²SCAN-D4": -0.8, "LC-ωPBE-D3(BJ)": 1.8}, {"member": "q = +1", "note": "[La(SO₄)(H₂O)₈]⁺ ⇌ [La(SO₄)(OH)(H₂O)₆] + H₂O + H⁺.", "ωB97M-V": 11.1, "PBE0-D3(BJ)": 13.0, "r²SCAN-D4": 12.0, "LC-ωPBE-D3(BJ)": 13.3}], "agreement": {"margin": 0.5, "all methods": {"on_each_member's_sign": {"agree": 1, "disagree": 1}, "on_each_pair's_order": {"agree": 1, "disagree": 0}}, "PBE0-D3(BJ) against ωB97M-V": {"on_each_member's_sign": {"agree": 1, "disagree": 1}, "on_each_pair's_order": {"agree": 1, "disagree": 0}, "mean_difference": 2.4, "mean_absolute_difference_as_percent_of_the_mean_size": 37.5, "mean_absolute_difference_in_changes_between_members_as_percent_of_their_mean_size": 7.8}, "r²SCAN-D4 against ωB97M-V": {"on_each_member's_sign": {"agree": 2, "disagree": 0}, "on_each_pair's_order": {"agree": 1, "disagree": 0}, "mean_difference": 0.9, "mean_absolute_difference_as_percent_of_the_mean_size": 14.1, "mean_absolute_difference_in_changes_between_members_as_percent_of_their_mean_size": 0.0}, "LC-ωPBE-D3(BJ) against ωB97M-V": {"on_each_member's_sign": {"agree": 1, "disagree": 1}, "on_each_pair's_order": {"agree": 1, "disagree": 0}, "mean_difference": 2.85, "mean_absolute_difference_as_percent_of_the_mean_size": 44.5, "mean_absolute_difference_in_changes_between_members_as_percent_of_their_mean_size": 10.2}}}]}